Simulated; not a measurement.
{"formula": "SrMgSe2", "space_group": "R-3m", "property": "band gap under pressure", "method": {"name": "r²SCAN+rVV10, from cells of slightly less and more volume with the shape and atoms relaxed, at 0 K", "program": "dft", "known_error": "In our tests of r²SCAN on nine mostly stiff crystals without moments, the gap's dE/d ln V was on average 1.0 eV from the measured one and its dE/dP 7 meV per GPa, though a soft crystal's error per GPa can be many times that."}, "notes": ["The remaining notes are on the crystal's structure and ground state.", "The gap in r²SCAN+rVV10 is typically 20 to 30% too narrow, by our tests."], "values": {"gap_slope_with_pressure_meV_per_GPa": -48.7, "gap_slope_with_log_volume_eV": 2.71, "least_direct_gap_slope_with_log_volume_eV": -4.96, "hydrostatic_bulk_modulus_GPa": 55.6}, "structure": {"cell": {"a": 4.136, "c": 20.3}, "sites": [["Sr", "3a", 0, 0, 0], ["Mg", "3b", 0, 0, 0.5], ["Se", "6c", 0, 0, 0.2391]], "relaxed_in": "r²SCAN+rVV10", "starting_structure": "a calculated one from the Alexandria database"}, "ground_state": {"method": "r²SCAN+rVV10", "program": "dft", "energy_above_hull_meV_per_atom": 56, "band_gap_eV": 2.74, "magnetic_order": "none"}, "notes_on_the_results": {"notes": ["With 2% less and more volume (steps of 0.02 in ln V), and the shape and atoms relaxed, the pressure changes by +1.16 and −1.07 GPa, which is a bulk modulus of 55.6 GPa. Each 1% of volume changes a by 0.35% and c by 0.31%.", "The r²SCAN+rVV10 gap changes by −55 meV when squeezed and by +53 meV when stretched, so dE/d ln V is 2.71 eV and dE/dP is −48.7 meV per GPa.", "The least direct gap changes by +100 meV when squeezed and by −99 meV when stretched, so its dE/d ln V is −4.96 eV and its dE/dP is 89.2 meV per GPa."]}, "run_times": {"this_property": ["r²SCAN+rVV10 relaxation in a fixed cell, 5 runs (4 atoms, 392 k-points): from 8 s (1 step) to 12 s (2 steps) on 4 vCPUs (Intel Xeon), summing to 49 s.", "r²SCAN+rVV10 single point with band energies, 3 runs (4 atoms, 108 k-points, bands at 39 k-points): 6 s each on 4 vCPUs (Intel Xeon), summing to 18 s.", "Together these used 4.5 vCPU-minutes."]}}